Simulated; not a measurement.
{"formula": "Rb2AgVS4", "space_group": "Fddd", "property": "relaxed structure and formation energy", "method": {"name": "r²SCAN+rVV10", "program": "dft", "known_error": "On compounds with a large volume per atom in our tests, it missed measured formation enthalpies by 0.06 eV per atom and volumes by 1.7% on average. Its competing phases and elements may have used one too. Put on one zero, their energies agreed within 0.13 meV per atom in nine of ten, but about one magnetic run in fifty ended in another state."}, "notes": ["A learned potential took the relaxation's first steps, and DFT finished it. No distortion of lower symmetry was looked for, except any that an order of spins or orbitals brings, so the crystal may be unstable against one.", "The hull is built from a list of measured and predicted phases of these elements, in the same method. Most of those were relaxed by a learned potential and then loosely by DFT, which in a few left the potential's cell as it was.", "In our tests the cohesive energies of 22 transition metals missed by 0.4 eV per atom on average, and a compound carries its elements' errors in proportion.", "The formation energy is relative to bcc Rb, fcc Ag, bcc V and orthorhombic S₈.", "Our list of phases has no other structure of this formula, so none was compared.", "r²SCAN+rVV10 puts Cu's and Ag's filled d levels too high, so such a compound's gap is typically 0.6 to 1.1 eV too narrow, and can close."], "values": {"formation_energy_eV_per_atom": -1.124, "energy_above_hull_meV_per_atom": 0, "cohesive_energy_eV_per_atom": 3.88, "band_gap_eV": 1.57, "gap_is_direct": false, "least_direct_gap_eV": 1.68, "density_g_per_cm3": 3.46, "volume_Å3_per_atom": 27.44, "magnetic_order": "none", "dimensions_of_bonding": 3, "is_polar": false, "nearest_neighbours_Å": {"V–S": 2.17, "Ag–S": 2.5, "Rb–S": 3.33}, "neighbours": {"Rb": "8 S at 3.33 to 3.76 Å", "Ag": "4 S at 2.50 Å and 2 V at 2.89 Å [AgS₄ tetrahedron, angles 94 to 118°]", "V": "4 S at 2.17 Å and 2 Ag at 2.89 Å [VS₄ tetrahedron, angles 107 to 114°]", "S": "1 V at 2.17 Å, 1 Ag at 2.50 Å (V–S–Ag 76°) and 4 Rb at 3.33 to 3.76 Å"}, "shortest_distances_of_other_pairs_Å": {"Rb–Ag": 3.95, "Rb–V": 3.95}, "lowest_mixture_of_other_formulas": [{"formula": "Rb3VS4", "space_group": "Pnma", "share_of_atoms": 0.5, "formation_energy_eV_per_atom": -1.405, "structure_is_from": "the Materials Project"}, {"formula": "RbAg2VS4", "space_group": "Ama2", "share_of_atoms": 0.5, "formation_energy_eV_per_atom": -0.785, "structure_is_from": "OQMD"}], "energy_above_that_mixture_meV_per_atom": -29}, "measured": ["Measured at an unlisted temperature: a = 5.820 Å, b = 13.359 Å and c = 23.184 Å (Bensch and Dürichen, Chemische Berichte, 1996; COD 1509519). The relaxed volume is 2.6% smaller. In the measured cell, the relaxed fractional coordinates put every atom within 0.03 Å of its measured place.", "Measured: volume 28.16 Å³/atom (diffraction)."], "structure": {"origin_choice": 2, "cell": {"a": 5.784, "b": 13.261, "c": 22.892}, "sites": [["Rb", "16g", 0.125, 0.125, 0.4439], ["Ag", "8a", 0.125, 0.125, 0.125], ["V", "8b", 0.125, 0.125, 0.625], ["S", "32h", 0.0796, 0.2773, 0.9309]], "relaxed_in": "r²SCAN+rVV10", "before_relaxation": {"source": "a measured one from the Crystallography Open Database", "space_group": "Fddd", "origin_choice": 2, "cell": {"a": 5.82, "b": 13.359, "c": 23.184}, "sites": [["Rb", "16g", 0.125, 0.125, 0.4451], ["Ag", "8a", 0.125, 0.125, 0.125], ["V", "8b", 0.125, 0.125, 0.625], ["S", "32h", 0.0785, 0.2775, 0.9302]]}}, "notes_on_the_results": {"notes": ["Through its 4 S, Ag shares edges with 2 V. Through its 4 S, V shares edges with 2 Ag. That count leaves out Rb.", "No moments survive from a start with parallel spins.", "The band gap is indirect, from a point near k = (0.49, 0, 0.01) to Γ. The least direct gap lies at a point near k = (0.49, 0, 0.01). Here k is in the reciprocal axes of the conventional cell."]}, "run_times": {"relaxation_and_ground_state": ["r²SCAN+rVV10 single point (16 atoms, 20 k-points, spin-polarised): 69 s on 4 vCPUs (Intel Xeon).", "r²SCAN+rVV10 single point (16 atoms, 120 k-points): 7 s on 16 vCPUs (AMD EPYC).", "r²SCAN+rVV10 relaxation (16 atoms, 20 k-points, 6 steps): 7 s on 16 vCPUs (AMD EPYC).", "r²SCAN+rVV10 single point with band energies, 2 runs (16 atoms, 20 k-points): 6 s (bands at 26 k-points) and 7 s (bands at 43 k-points) on 16 vCPUs (AMD EPYC).", "r²SCAN+rVV10 single point with band energies (16 atoms, 20 k-points, bands at 16 k-points): 22 s on 4 vCPUs (Intel Xeon).", "Together these used 13 vCPU-minutes."]}}